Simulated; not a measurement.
{"formula": "NdTe", "space_group": "Fm-3m", "property": "phonon spectrum", "method": {"name": "harmonic phonons by finite displacements in r²SCAN+rVV10", "program": "Our DFT code for the forces and phonopy 4.13 for the interpolation, with our own scripts for the force constants and sums", "known_error": "In our tests on crystals that r²SCAN makes metals without moments, the entropy at 298 K was typically 2% from the measured one and at worst 13% too low (13 crystals), the highest optical frequency at Γ, without any longitudinal shift, typically 4% and at worst 14% (14), and the zone's boundary wasn't tested."}, "notes": ["The force constants are from frozen waves at 8 distinct wavevectors, on a superlattice that is at least 17 Å across.", "The electrons are smeared by 0.15 eV, which weakens any anomaly that comes from the Fermi surface.", "The sums over the modes are given whether or not the crystal survives to each temperature, and leave out anharmonicity, thermal expansion and the electrons' part.", "The sums also lack the part of the 4f electrons that are held in the core.", "The k-points can move a metal's low modes far: in our tests a denser mesh raised one by half in one metal, and made a large imaginary one real in another.", "An instability that the Fermi surface causes between the calculated wavevectors could be missed, as could a weak one to a uniform strain.", "The Debye temperature is that of a Debye spectrum with the same mean frequency, and can lie far from the usual one, which rests on the sound waves.", "The dispersion's lines are in the reciprocal axes of the conventional cell, and run from Γ up to the wave that doubles the primitive cell. A point with * is interpolated, which is least sure for the lowest branches, and can make a real mode imaginary.", "Our tests of these vibrations against measurement had no crystal with a partly filled 4f shell in the core.", "The values leave out spin–orbit coupling.", "The remaining notes are on the crystal's structure and ground state.", "Only estimates put some other structures of this formula higher, so one may still be lower. They rest partly on a stored DFT result in VASP's r²SCAN+rVV10, shifted by a fit to the scale of our DFT code's r²SCAN+rVV10, and partly on a structure that a learned potential relaxed, and DFT didn't.", "Nd is calculated as trivalent, with its 4f electrons held in the core, so their moment and levels are left out. Its PAW file is pslibrary's, regenerated with an added f projector that was set by agreement with VASP.", "The ground state's values with spin–orbit coupling are our DFT code's without it, plus the changes that VASP finds in r²SCAN, since our DFT code can't add it with our PAW files that hold 4f electrons in the core."], "values": {"has_imaginary_modes": false, "highest_frequency_cm-1": 153, "optical_frequencies_at_gamma_cm-1": [152, 152, 152], "frequencies_at_zone_boundary_cm-1": {"X": [30, 39, 39, 150, 150, 150], "L": [50, 91, 91, 122, 122, 132]}, "dispersion_cm-1": {"(ζ, 0, 0)": {"ζ = 0": [0, 0, 0, 152, 152, 152], "ζ = 1/4*": [17, 17, 60, 144, 152, 152], "ζ = 1/2": [30, 30, 87, 127, 151, 151], "ζ = 3/4*": [40, 40, 50, 143, 150, 150], "ζ = 1": [30, 39, 39, 150, 150, 150]}, "(ζ, ζ, 0)": {"ζ = 0": [0, 0, 0, 152, 152, 152], "ζ = 1/4*": [28, 55, 65, 143, 144, 153], "ζ = 1/2": [37, 74, 87, 123, 129, 149], "ζ = 3/4*": [21, 61, 62, 141, 141, 148], "ζ = 1": [30, 39, 39, 150, 150, 150]}, "(ζ, ζ, ζ)": {"ζ = 0": [0, 0, 0, 152, 152, 152], "ζ = 1/8*": [30, 30, 41, 150, 150, 151], "ζ = 1/4": [59, 59, 68, 143, 143, 144], "ζ = 3/8*": [66, 81, 81, 131, 131, 134], "ζ = 1/2": [50, 91, 91, 122, 122, 132]}}, "density_of_states": {"bin_width_cm-1": 10, "percent_of_modes": [0, 0, 3, 6, 11, 8, 7, 8, 7, 0, 0, 0, 9, 13, 22, 5]}, "mean_frequency_cm-1": 99, "mean_frequency_by_element_cm-1": {"Nd": 84, "Te": 114}, "debye_temperature_of_the_mean_frequency_K": 190, "widest_gap_cm-1": 31, "branch_groups": [{"branches": 3, "range_cm-1": [0, 91], "kinetic_energy_percent": {"Nd": 72, "Te": 28}}, {"branches": 3, "range_cm-1": [122, 153], "kinetic_energy_percent": {"Te": 72, "Nd": 28}}], "zero_point_energy_meV_per_atom": 18.4, "vibrational_free_energy_meV_per_atom": {"50 K": 17, "100 K": 8, "200 K": -23, "298 K": -66, "600 K": -242, "1000 K": -536}, "vibrational_entropy_J_per_K_mol_atoms": {"50 K": 9.4, "100 K": 21.6, "200 K": 37.2, "298 K": 46.8, "600 K": 64.0, "1000 K": 76.7}, "isochoric_heat_capacity_J_per_K_mol_atoms": {"50 K": 13.6, "100 K": 20.7, "200 K": 23.7, "298 K": 24.4, "600 K": 24.8, "1000 K": 24.9}, "isochoric_specific_heat_at_298_K_J_per_g_K": 0.179, "mean_on_site_force_constant_N_per_m": {"Nd": 74, "Te": 110}, "rms_displacement_along_one_axis_at_298_K_Å": {"Nd": 0.123, "Te": 0.105}, "rms_displacement_along_one_axis_at_0_K_Å": {"Nd": 0.042, "Te": 0.039}}, "measured": ["Measured: heat capacity 11.995 cal/(mol K) (298 K).", "Measured: heat capacity 11.995 cal/(mol K), or 25.094 J/(K·mol of atoms) (298 K).", "Measured: standard entropy 23.3 cal/(mol K) (298 K).", "Measured: standard entropy 48.7 J/(K·mol of atoms) (298 K)."], "structure": {"cell": {"a": 6.328}, "sites": [["Nd", "4a", 0, 0, 0], ["Te", "4b", 0.5, 0.5, 0.5]], "relaxed_in": "r²SCAN+rVV10", "starting_structure": "a measured one from the Crystallography Open Database"}, "ground_state": {"method": "r²SCAN+rVV10", "program": "our DFT code", "energy_above_hull_meV_per_atom": 0, "magnetic_order_without_4f_moments": "none"}, "notes_on_the_results": {"notes": ["The zone's boundary is listed only where a wave doubles the cell. The softest mode there has 64% of its kinetic energy on Nd and 36% on Te, and moves the atoms mostly along the wavevector. Nd moves furthest."]}, "run_times": {"this_property": ["Our DFT code, r²SCAN+rVV10 single point (2 atoms, 16×16×16 k-mesh): 15 s on 4 vCPUs (Intel Xeon).", "Our DFT code, r²SCAN+rVV10 single point, 11 runs: from 37 s (4 atoms, 2,048 k-points) to 3.9 min (8 atoms, 1,024 k-points) on 16 vCPUs, summing to 20 min.", "phonopy, phonon spectrum and thermal properties from given force constants (2 atoms): 2 s on 4 vCPUs (AMD EPYC).", "phonopy, phonon density of states from given force constants (2 atoms): 2 s on 4 vCPUs (AMD EPYC).", "phonopy, phonon dispersion from given force constants (2 atoms): 2 s on 4 vCPUs (AMD EPYC).", "Together these used 5.3 vCPU-hours."]}}